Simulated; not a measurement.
{"material": "amorphous Ge₀.₇Si₀.₃O₂ on monolayer WS₂", "family": "amorphous insulators on monolayer channels", "design": {"channel": "WS2", "host": "Ge", "guest": "Si", "share": 0.3, "nitrogen": 0}, "what": "one periodic stack of amorphous Ge₀.₇Si₀.₃O₂ and monolayer WS₂, with two interfaces", "formula": "W12Ge30H8O90S24Si13", "method": "A stack is periodic, with one perfect trigonal prismatic sheet of 12 formula units between the two faces of a film of the insulator. The film was melted and quenched alone by the learned potential PET-MAD, with every mass set to 25 u, and four hydrogens on each face, which extra anions balance (two H₂O in an oxide). Restraints kept it within 21 Å, the anions apart, and each hydrogen on an anion near its face. That potential, with D3's dispersion, laid the sheet on the film and set the stack's height. Then r²SCAN+rVV10 relaxed its atoms for up to about eight steps at Γ, and r²SCAN at one other k-point lined up the sheet and the film's middle by the potentials at their atoms. The insulator's edges are medians over 6 cells of the glass alone, which PET-MAD quenched and r²SCAN relaxed. They are from PBE0 with 1/ε∞ of exact exchange, in one snapshot of PET-MAD's zero-point and 300 K vibrations. The sheet is cut from the 2H crystal, as r²SCAN+rVV10 relaxes that. Its edges are the free sheet's in HSE06, each moved as spin–orbit coupling moves r²SCAN's. The code is our DFT code, but for the crystal, the spin–orbit shifts and the glass's ε∞, which are VASP's.", "check_against_measurements": {"summary": "This method failed its check, against 20 barriers for holes by photoemission on MoS₂ and WS₂ of one or more layers. A change of insulator was 1.31 eV off (root mean square), where 0.5 was allowed and predicting no change gives 1.28. The values were 1.0 eV off, and the worst, one each of TiO₂ and ZnO, 2.5 eV. Three changes of channel on silica were 0.95 eV off, against 0.57. Six conduction edges by internal photoemission were from 0.4 eV too low to 1.4 eV too high. These figures are from before hydrogen was tethered to the anions in the melt. The channel's gap, which the barrier for electrons subtracts, is unchecked, as are the density, the permittivity and the bonds.", "properties": {}}, "caveats": ["The barriers rest on the dipoles of the film's faces, which the potential and the assumed amount of hydrogen set, and the standard errors leave that out. The potential feels no long-range field, and nothing keeps a film unpolarised. So a stack's barriers are for the film's middle, between faces whose own can differ by 2 eV. An insulator that is grown on a sheet may meet it quite differently, and its screening of the sheet's gap isn't included.", "A stack has a gap if r²SCAN gives it over 0.3 eV at its one k-point. The others are averaged in, and the mean is unsound if they are the majority.", "By our own rule, a cell is partly crystallised if its cations' strongest Bragg peak is over half a perfect crystal's. Glassy ones have 0.15 to 0.4 of it, and some lie between.", "The hybrid's gaps of these glasses can miss those of real films by about 2 eV either way. Silica's is 9.9 eV against a measured 8.9 (Afanas'ev and Stesmans, 2000).", "The quick quench leaves defects in some films, such as molecules of water, or silicon with under four anions."], "this_stack": {"electron_barrier_ev": 2.35, "hole_barrier_ev": 3.005, "r2scan_gap_at_one_k_point_ev": 1.183}, "mean_of_all_stacks": {"electron_barrier_ev": 1.052, "hole_barrier_ev": 4.305, "percent_with_a_gap": 81.25}, "partly_crystallised": false, "strongest_bragg_peak_of_the_cations": 0.161, "closest_pair_across_without_hydrogen": {"atoms": "S–Ge", "angstrom": 2.42}, "hydrogens_on_no_anion": 0, "oxygens_with_two_or_more_hydrogens": 0, "silicons_with_under_four_anions": 0, "quench_ps": 14.4, "structure_from_learned_potential": {"lattice_angstrom": [[10.97, 0.0, 0.0], [-5.485, 9.5, 0.0], [0.0, 0.0, 28.375]], "sites_fractional": [["W", 0.1819, 0.6726, 0.0535], ["S", 0.8496, 0.3388, 0.9976], ["S", 0.8501, 0.3396, 0.1074], ["W", 0.3488, 0.0057, 0.0532], ["S", 0.0173, 0.6749, 0.9986], ["S", 0.0149, 0.672, 0.1084], ["W", 0.1826, 0.1727, 0.0528], ["S", 0.8493, 0.8401, 0.998], ["S", 0.8475, 0.838, 0.1081], ["W", 0.3488, 0.5053, 0.0524], ["S", 0.0157, 0.1725, 0.9977], ["S", 0.0155, 0.1741, 0.1087], ["W", 0.5153, 0.8387, 0.0528], ["S", 0.1818, 0.5063, 0.998], ["S", 0.1828, 0.5054, 0.108], ["W", 0.5155, 0.3381, 0.0523], ["S", 0.1825, 0.0056, 0.998], ["S", 0.1831, 0.0072, 0.1083], ["W", 0.6822, 0.6727, 0.0525], ["S", 0.3489, 0.3389, 0.9973], ["S", 0.3505, 0.3399, 0.1075], ["W", 0.8504, 0.0067, 0.0536], ["S", 0.5153, 0.6725, 0.9976], ["S", 0.5148, 0.6724, 0.1072], ["W", 0.6831, 0.1721, 0.0529], ["S", 0.3475, 0.8386, 0.9987], ["S", 0.3496, 0.8396, 0.1084], ["W", 0.8505, 0.5066, 0.0524], ["S", 0.516, 0.171, 0.9978], ["S", 0.5165, 0.173, 0.1077], ["W", 0.0157, 0.8398, 0.0535], ["S", 0.6828, 0.5058, 0.9973], ["S", 0.6828, 0.5053, 0.1066], ["W", 0.016, 0.3385, 0.053], ["S", 0.6834, 0.0054, 0.9986], ["S", 0.6818, 0.0053, 0.1081], ["O", 0.5043, 0.1063, 0.2675], ["O", 0.36, 0.3613, 0.2751], ["O", 0.2583, 0.4225, 0.6332], ["O", 0.4875, 0.3937, 0.3571], ["O", 0.4519, 0.3186, 0.6866], ["O", 0.9462, 0.9774, 0.5308], ["O", 0.4917, 0.9776, 0.8297], ["O", 0.2581, 0.4542, 0.7967], ["O", 0.9387, 0.2078, 0.5055], ["Ge", 0.4276, 0.5541, 0.7754], ["O", 0.8238, 0.6365, 0.5941], ["Ge", 0.1784, 0.9026, 0.4179], ["Ge", 0.5113, 0.457, 0.415], ["O", 0.8517, 0.3891, 0.4527], ["O", 0.0877, 0.5894, 0.7381], ["O", 0.1476, 0.4615, 0.5651], ["O", 0.0436, 0.6004, 0.2971], ["Si", 0.1635, 0.7263, 0.7719], ["Ge", 0.509, 0.0473, 0.6565], ["Ge", 0.4171, 0.43, 0.5138], ["Ge", 0.3264, 0.1525, 0.7115], ["O", 0.4147, 0.6362, 0.7247], ["O", 0.4535, 0.1306, 0.7517], ["Si", 0.4881, 0.4737, 0.3085], ["O", 0.7178, 0.1728, 0.1997], ["O", 0.7676, 0.3551, 0.2779], ["O", 0.1673, 0.038, 0.3893], ["Ge", 0.6847, 0.5259, 0.2246], ["Ge", 0.4959, 0.7301, 0.5459], ["Ge", 0.9711, 0.879, 0.7874], ["O", 0.7923, 0.77, 0.8025], ["Ge", 0.8367, 0.6984, 0.652], ["Ge", 0.6016, 0.9787, 0.8743], ["O", 0.6638, 0.2531, 0.3858], ["Ge", 0.8107, 0.2237, 0.4746], ["O", 0.6374, 0.533, 0.2825], ["Si", 0.3387, 0.9896, 0.2734], ["Ge", 0.4701, 0.8163, 0.7311], ["O", 0.358, 0.1315, 0.8494], ["Ge", 0.5951, 0.4525, 0.715], ["Ge", 0.6406, 0.2396, 0.2373], ["O", 0.9839, 0.5868, 0.9017], ["O", 0.2457, 0.0657, 0.2714], ["O", 0.817, 0.1802, 0.3332], ["O", 0.0614, 0.2269, 0.4046], ["O", 0.6924, 0.1384, 0.9044], ["O", 0.1069, 0.8827, 0.4742], ["Si", 0.0242, 0.5414, 0.8519], ["O", 0.6528, 0.7441, 0.5662], ["Ge", 0.6152, 0.0398, 0.5519], ["O", 0.6738, 0.6072, 0.6814], ["O", 0.53, 0.8848, 0.518], ["O", 0.0761, 0.8104, 0.7676], ["Si", 0.7537, 0.4044, 0.4123], ["Ge", 0.0142, 0.586, 0.3583], ["O", 0.0394, 0.1873, 0.5886], ["Ge", 0.9247, 0.4918, 0.2539], ["Ge", 0.478, 0.1227, 0.8111], ["Ge", 0.9041, 0.2327, 0.1969], ["Ge", 0.9898, 0.0306, 0.6876], ["O", 0.9035, 0.1264, 0.6774], ["O", 0.1888, 0.2483, 0.8647], ["O", 0.8999, 0.9298, 0.4316], ["O", 0.5242, 0.677, 0.821], ["O", 0.3419, 0.5396, 0.8945], ["O", 0.3524, 0.0394, 0.671], ["O", 0.719, 0.9309, 0.8501], ["Ge", 0.8385, 0.234, 0.6942], ["O", 0.7696, 0.1121, 0.4255], ["Ge", 0.7196, 0.6368, 0.5484], ["O", 0.9415, 0.0137, 0.3345], ["O", 0.6553, 0.4537, 0.4377], ["Si", 0.4182, 0.6216, 0.3723], ["O", 0.384, 0.3576, 0.4571], ["Si", 0.122, 0.365, 0.3712], ["O", 0.5718, 0.9879, 0.3621], ["O", 0.1691, 0.1156, 0.6777], ["Ge", 0.2152, 0.14, 0.8251], ["Ge", 0.0157, 0.0524, 0.3912], ["Si", 0.9199, 0.1021, 0.5494], ["O", 0.0591, 0.4186, 0.8662], ["O", 0.5924, 0.3492, 0.2057], ["O", 0.4685, 0.61, 0.3193], ["O", 0.6405, 0.6335, 0.192], ["O", 0.2855, 0.8705, 0.232], ["O", 0.9195, 0.128, 0.244], ["O", 0.5054, 0.042, 0.5945], ["O", 0.5119, 0.8977, 0.6773], ["O", 0.5351, 0.6291, 0.4094], ["O", 0.6465, 0.2662, 0.8248], ["O", 0.3978, 0.7175, 0.5958], ["O", 0.9462, 0.9796, 0.7462], ["Si", 0.0323, 0.5675, 0.684], ["Si", 0.6739, 0.8192, 0.8072], ["O", 0.2829, 0.3103, 0.5495], ["O", 0.9002, 0.8787, 0.6518], ["O", 0.6328, 0.8811, 0.7611], ["O", 0.834, 0.2492, 0.7564], ["O", 0.3547, 0.9473, 0.4157], ["Si", 0.1807, 0.3374, 0.5842], ["O", 0.82, 0.7017, 0.4967], ["O", 0.285, 0.4665, 0.3828], ["Ge", 0.2137, 0.4154, 0.8561], ["O", 0.9974, 0.4152, 0.2179], ["O", 0.4133, 0.5878, 0.5074], ["O", 0.158, 0.6738, 0.8263], ["O", 0.9489, 0.4026, 0.6709], ["O", 0.6655, 0.1768, 0.5113], ["O", 0.2414, 0.1777, 0.7653], ["O", 0.7689, 0.0487, 0.5743], ["Ge", 0.7732, 0.3552, 0.7811], ["O", 0.0605, 0.9791, 0.8364], ["O", 0.0482, 0.4577, 0.3802], ["O", 0.3702, 0.7362, 0.376], ["O", 0.1022, 0.3098, 0.3163], ["O", 0.1007, 0.7465, 0.3856], ["Ge", 0.9407, 0.1519, 0.304], ["O", 0.3274, 0.8232, 0.757], ["O", 0.497, 0.8485, 0.9152], ["O", 0.17, 0.6426, 0.6499], ["O", 0.9523, 0.6555, 0.6784], ["Ge", 0.2434, 0.5708, 0.6139], ["O", 0.3266, 0.9096, 0.3229], ["O", 0.5249, 0.4714, 0.7686], ["O", 0.8671, 0.5908, 0.2209], ["O", 0.8398, 0.5216, 0.3723], ["O", 0.675, 0.1908, 0.6704], ["O", 0.895, 0.4916, 0.816], ["Si", 0.4051, 0.8973, 0.3692], ["O", 0.7336, 0.4286, 0.7337], ["Si", 0.7072, 0.1341, 0.3764], ["Ge", 0.944, 0.8753, 0.484], ["O", 0.5801, 0.467, 0.537], ["H", 0.2936, 0.1675, 0.2746], ["H", 0.6316, 0.6978, 0.2131], ["H", 0.2426, 0.7757, 0.2438], ["H", 0.2681, 0.3478, 0.2837], ["H", 0.4298, 0.5898, 0.8769], ["H", 0.9261, 0.6294, 0.8999], ["H", 0.7052, 0.2129, 0.8828], ["H", 0.4205, 0.7657, 0.9008]]}, "structure_after_r2scan": {"lattice_angstrom": [[10.97, 0.0, 0.0], [-5.485, 9.5, 0.0], [0.0, 0.0, 28.375]], "sites_fractional": [["W", 0.1427, 0.6925, 0.059], ["S", 0.8109, 0.3577, 0.004], ["S", 0.8072, 0.3611, 0.1145], ["W", 0.3089, 0.0249, 0.0596], ["S", 0.9767, 0.6954, 0.0042], ["S", 0.9762, 0.691, 0.1148], ["W", 0.1435, 0.1932, 0.063], ["S", 0.81, 0.8616, 0.0057], ["S", 0.8077, 0.8555, 0.1164], ["W", 0.3096, 0.5246, 0.0601], ["S", 0.976, 0.1916, 0.0075], ["S", 0.972, 0.1967, 0.1198], ["W", 0.4745, 0.8563, 0.0588], ["S", 0.142, 0.5235, 0.0045], ["S", 0.1453, 0.5295, 0.115], ["W", 0.4754, 0.3568, 0.0596], ["S", 0.1415, 0.0288, 0.0059], ["S", 0.1441, 0.0232, 0.1164], ["W", 0.6427, 0.6917, 0.0599], ["S", 0.3054, 0.3547, 0.0054], ["S", 0.3142, 0.3617, 0.1164], ["W", 0.8073, 0.0248, 0.0624], ["S", 0.4754, 0.6891, 0.0042], ["S", 0.4761, 0.6918, 0.1152], ["W", 0.6421, 0.1911, 0.0593], ["S", 0.3088, 0.8591, 0.0038], ["S", 0.3089, 0.8575, 0.1142], ["W", 0.8103, 0.5258, 0.0586], ["S", 0.4757, 0.1907, 0.0038], ["S", 0.4754, 0.19, 0.1148], ["W", 0.9759, 0.8594, 0.0609], ["S", 0.6416, 0.5248, 0.004], ["S", 0.6439, 0.5236, 0.1133], ["W", 0.9758, 0.3605, 0.061], ["S", 0.6448, 0.0241, 0.0049], ["S", 0.6345, 0.0206, 0.1147], ["O", 0.5254, 0.0884, 0.2631], ["O", 0.3813, 0.3508, 0.2718], ["O", 0.2514, 0.4033, 0.6365], ["O", 0.4772, 0.3634, 0.359], ["O", 0.4589, 0.3229, 0.6834], ["O", 0.9612, 0.9667, 0.5266], ["O", 0.4824, 0.9739, 0.8277], ["O", 0.2589, 0.4575, 0.7934], ["O", 0.9533, 0.1963, 0.5021], ["Ge", 0.4286, 0.5582, 0.772], ["O", 0.833, 0.634, 0.5911], ["Ge", 0.2013, 0.8872, 0.4174], ["Ge", 0.5153, 0.4322, 0.4166], ["O", 0.8684, 0.3805, 0.4521], ["O", 0.086, 0.5878, 0.7355], ["O", 0.157, 0.4505, 0.5658], ["O", 0.0628, 0.593, 0.2981], ["Si", 0.1616, 0.7262, 0.769], ["Ge", 0.5171, 0.0518, 0.6526], ["Ge", 0.4213, 0.4167, 0.5148], ["Ge", 0.3313, 0.1552, 0.7069], ["O", 0.4166, 0.6419, 0.7214], ["O", 0.4533, 0.1272, 0.7471], ["Si", 0.4988, 0.4517, 0.3106], ["O", 0.7482, 0.166, 0.2012], ["O", 0.7919, 0.3438, 0.2777], ["O", 0.1822, 0.0107, 0.3839], ["Ge", 0.6983, 0.5182, 0.2291], ["Ge", 0.4986, 0.7142, 0.5453], ["Ge", 0.9687, 0.8806, 0.7839], ["O", 0.791, 0.7793, 0.8014], ["Ge", 0.8446, 0.702, 0.6483], ["Ge", 0.5885, 0.9773, 0.8742], ["O", 0.7053, 0.2619, 0.3773], ["Ge", 0.8264, 0.2115, 0.4706], ["O", 0.6527, 0.5033, 0.2887], ["Si", 0.3584, 0.9772, 0.2725], ["Ge", 0.4701, 0.8216, 0.7287], ["O", 0.3601, 0.1379, 0.8443], ["Ge", 0.601, 0.4568, 0.7123], ["Ge", 0.662, 0.2318, 0.2373], ["O", 0.0004, 0.6024, 0.9004], ["O", 0.2701, 0.0579, 0.2687], ["O", 0.8362, 0.1595, 0.3237], ["O", 0.0884, 0.2109, 0.4001], ["O", 0.6767, 0.1375, 0.9043], ["O", 0.1214, 0.8691, 0.4719], ["Si", 0.0287, 0.5463, 0.8506], ["O", 0.6652, 0.7403, 0.5589], ["Ge", 0.6203, 0.0259, 0.5474], ["O", 0.6816, 0.6097, 0.6774], ["O", 0.5195, 0.8649, 0.5178], ["O", 0.0697, 0.8057, 0.7659], ["Si", 0.7754, 0.4, 0.4113], ["Ge", 0.034, 0.5738, 0.3599], ["O", 0.0429, 0.172, 0.5866], ["Ge", 0.9436, 0.4888, 0.2548], ["Ge", 0.4772, 0.1217, 0.8067], ["Ge", 0.9304, 0.2364, 0.2007], ["Ge", 0.9938, 0.0323, 0.6825], ["O", 0.9103, 0.1319, 0.6735], ["O", 0.1915, 0.2526, 0.8604], ["O", 0.9169, 0.9157, 0.427], ["O", 0.5212, 0.6792, 0.8183], ["O", 0.3425, 0.5427, 0.8921], ["O", 0.3613, 0.048, 0.6643], ["O", 0.7076, 0.9298, 0.8509], ["Ge", 0.8445, 0.2385, 0.6913], ["O", 0.803, 0.1148, 0.4183], ["Ge", 0.7293, 0.6287, 0.5445], ["O", 0.9691, 0.0015, 0.3287], ["O", 0.6597, 0.4256, 0.4363], ["Si", 0.4391, 0.6126, 0.3732], ["O", 0.3866, 0.3381, 0.4586], ["Si", 0.1384, 0.352, 0.3692], ["O", 0.5952, 0.9938, 0.358], ["O", 0.173, 0.1156, 0.673], ["Ge", 0.2176, 0.1461, 0.8199], ["Ge", 0.0372, 0.035, 0.3869], ["Si", 0.9292, 0.0876, 0.5458], ["O", 0.0609, 0.4216, 0.8645], ["O", 0.616, 0.3433, 0.2068], ["O", 0.4843, 0.591, 0.3202], ["O", 0.6489, 0.632, 0.2038], ["O", 0.2985, 0.8527, 0.233], ["O", 0.9688, 0.1325, 0.2379], ["O", 0.5217, 0.0454, 0.5903], ["O", 0.5165, 0.9018, 0.6745], ["O", 0.5496, 0.6075, 0.4103], ["O", 0.6471, 0.2621, 0.8205], ["O", 0.4134, 0.6932, 0.5988], ["O", 0.9437, 0.9737, 0.74], ["Si", 0.0378, 0.57, 0.6807], ["Si", 0.67, 0.8243, 0.8063], ["O", 0.2934, 0.3011, 0.5528], ["O", 0.9046, 0.8817, 0.6454], ["O", 0.6305, 0.8882, 0.7602], ["O", 0.8423, 0.256, 0.7533], ["O", 0.3814, 0.9459, 0.4152], ["Si", 0.1841, 0.3234, 0.5859], ["O", 0.8313, 0.6885, 0.4925], ["O", 0.2934, 0.4682, 0.3839], ["Ge", 0.2157, 0.4197, 0.853], ["O", 0.0211, 0.4153, 0.2169], ["O", 0.4154, 0.5724, 0.5064], ["O", 0.161, 0.6744, 0.8229], ["O", 0.9515, 0.4058, 0.6666], ["O", 0.671, 0.1525, 0.5026], ["O", 0.2441, 0.1817, 0.7598], ["O", 0.7743, 0.0315, 0.5676], ["Ge", 0.7784, 0.3586, 0.7791], ["O", 0.0623, 0.9857, 0.8314], ["O", 0.0411, 0.423, 0.3751], ["O", 0.412, 0.741, 0.3758], ["O", 0.1289, 0.3025, 0.3134], ["O", 0.1475, 0.7249, 0.3892], ["Ge", 0.9725, 0.1428, 0.2999], ["O", 0.3237, 0.826, 0.7524], ["O", 0.4839, 0.8532, 0.9169], ["O", 0.1794, 0.6397, 0.6479], ["O", 0.9657, 0.6651, 0.6738], ["Ge", 0.2495, 0.5571, 0.6159], ["O", 0.3469, 0.9019, 0.3227], ["O", 0.5292, 0.4788, 0.7649], ["O", 0.8818, 0.586, 0.2238], ["O", 0.8677, 0.5355, 0.3773], ["O", 0.6811, 0.1956, 0.6677], ["O", 0.8944, 0.4915, 0.8164], ["Si", 0.4316, 0.896, 0.3685], ["O", 0.7409, 0.4364, 0.7322], ["Si", 0.738, 0.135, 0.3697], ["Ge", 0.9575, 0.8617, 0.4806], ["O", 0.5895, 0.4582, 0.5342], ["H", 0.3187, 0.1595, 0.2725], ["H", 0.62, 0.6732, 0.2284], ["H", 0.2519, 0.7602, 0.2468], ["H", 0.2883, 0.3378, 0.2785], ["H", 0.4311, 0.5922, 0.8748], ["H", 0.985, 0.6812, 0.8982], ["H", 0.6958, 0.2127, 0.8822], ["H", 0.4186, 0.7622, 0.9034]]}, "definitions": "The barrier for holes is the channel's valence edge less the insulator's, and that for electrons is the insulator's conduction edge less the channel's. By our own rule, the glass's valence edge passes over one filled level for every 20 anions, which in oxides usually puts it 0.2 to 0.7 eV under the highest, and with nitrogen can put it further. Its conduction edge passes over up to as many empty levels that are spread over fewer than ten atoms.", "run_times": ["r²SCAN and HSE06 on the channel in our DFT code, 2 runs (3 to 12 atoms): 22 to 28 s each on 16 vCPUs (AMD EPYC, Intel Xeon).", "melt, quench and vibrations of the glass with PET-MAD, 6 runs (111 atoms): 1,515 to 1,641 s each on 4 vCPUs (AMD EPYC).", "r²SCAN relaxation of the glass in our DFT code, 6 runs (111 atoms): 100 to 684 s each on 16 vCPUs (AMD EPYC).", "levels of the glass in our DFT code, once with HSE06 and twice with dielectric-dependent PBE0, 6 runs (111 atoms): 326 to 715 s each on 16 vCPUs (AMD EPYC, Intel Xeon).", "melt and quench of the film with PET-MAD, 16 runs (141 atoms): 900 to 4,262 s each on 4 vCPUs (AMD EPYC, Intel Xeon).", "relaxation of the sheet on the film with PET-MAD and D3, 16 runs (177 atoms): 357 to 1,102 s each on 4 vCPUs (AMD EPYC, Intel Xeon).", "r²SCAN+rVV10 relaxation of the stack in our DFT code, 16 runs (177 atoms): 71 to 198 s each on 16 vCPUs (AMD EPYC, Intel Xeon)."]}